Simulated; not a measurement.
{"formula": "EuIF", "space_group": "P4/nmm", "property": "Mössbauer parameters", "of": {"nucleus": "151Eu"}, "method": {"name": "r²SCAN+rVV10", "program": "dft", "known_error": "In our tests its isomer shifts missed 26 measured ones by 1.3 mm/s on average, of a range of 14."}, "notes": ["The parameters are for atoms at rest. Velocities are for the γ ray of 21.54 keV. The coupling is eQVzz, for the ground level's tabulated quadrupole moment Q of +903 mb (Stone, IAEA, INDC(NDS)-0833, 2021).", "The isomer shift is against EuF₃, from the density at the nucleus by a straight line that is fitted to the measured shifts of 26 sites. It spreads the shifts of Eu(II) about half as widely again as they are measured. For Eu(III) it has held only in oxides and a fluoride. Beside Cl and Br, r²SCAN left that ion partly divalent, and its shift 4 mm/s too low. We haven't compared this nucleus's calculated couplings with measured ones.", "Spin–orbit coupling is left out, which can move the gradients at and beside Eu and I. In our tests it moved some heavy elements' by next to nothing, and Bi's in Bi₂Se₃ by over half.", "The gradients are those of the magnetic state, whose order, uneven filling of the orbitals or slight distortion can give a site a gradient or an asymmetry that the structure's symmetry forbids.", "The line was fitted to shifts from −13.6 to +0.8 mm/s, so one outside that range may be further off.", "The remaining notes are on the crystal's structure and ground state.", "r²SCAN can make the volume of a compound of divalent Eu 5% too small.", "r²SCAN puts europium's filled 4f states too high, so the real gap may be much wider than r²SCAN's.", "With spin–orbit coupling a gap in r²SCAN+rVV10 is usually too narrow, so it needn't be nearer the real one than the gap without.", "r²SCAN+rVV10 can choose the wrong magnetic order, or give one to a crystal that really has none."], "caution": "The crystal's structure or ground state is in some doubt; see the notes after the results.", "structure": {"origin_choice": 2, "cell": {"a": 4.197, "c": 8.772}, "sites": [["Eu", "2c", 0.25, 0.25, 0.1547], ["I", "2c", 0.25, 0.25, 0.6678], ["F", "2a", 0.75, 0.25, 0]], "relaxed_in": "r²SCAN+rVV10", "starting_structure": "a calculated one from the Alexandria database"}, "values": {"sites": {"Eu": {"isomer_shift_mm_per_s": -14.2, "quadrupole_coupling_mm_per_s": 9.84, "Vzz_1e21_V_per_m2": 7.83, "asymmetry": 0, "Vzz_axis": "along c"}}}, "ground_state": {"method": "r²SCAN+rVV10", "program": "dft", "energy_above_hull_meV_per_atom": 0, "magnetic_order": "ferromagnetic", "kind_of_order_is_decided_in_this_method": false}, "notes_on_the_results": {"notes": ["No hyperfine field is given, since in our tests at Eu and Gd its contact part was 3 to 8 times the whole measured field.", "The remaining notes are on the crystal's structure and ground state.", "The magnetic order is undecided, since the lowest states are too close to rank with confidence.", "The gap depends on the order: in r²SCAN+rVV10 and on the same k-points, another state, with opposed spins and no net moment, has a gap that is 0.16 eV wider."]}, "run_times": {"this_property": ["r²SCAN+rVV10 single point with electric field gradients (6 atoms, 294 k-points, spin-polarised): 46 s on 4 vCPUs (Intel Xeon)."]}}